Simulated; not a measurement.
{"formula": "Nb6FeRu", "space_group": "I4/mmm", "property": "relaxed structure and formation energy", "method": {"name": "r²SCAN", "program": "dft", "known_error": "On magnetic metals in our tests, it missed measured formation enthalpies by 0.08 eV per atom and volumes by 2% on average. Its competing phases and elements may have used any of our builds. Put on one zero, their energies agreed within 0.13 meV per atom in nine of ten, but about one magnetic run in fifty ended in another state."}, "notes": ["A learned potential took the relaxation's first steps, and DFT finished it. No distortion of lower symmetry was looked for, except any that an order of spins or orbitals brings, so the crystal may be unstable against one.", "The hull is built from a list of measured and predicted phases of these elements, in the same method. Most of those were relaxed by a learned potential and then loosely by DFT, which in a few left the potential's cell as it was.", "In our tests the cohesive energies of 22 transition metals missed by 0.4 eV per atom on average, and a compound carries its elements' errors in proportion.", "The states at the Fermi level are averaged over about 0.1 eV.", "A label such as Nb1 counts that element's sites, in the structure's order.", "The formation energy is relative to bcc Nb, ferromagnetic bcc Fe and hcp Ru.", "Our list of phases has no other structure of this formula, so none was compared.", "r²SCAN puts the magnetic metals Cr, Fe and Co too low in energy beside many of their compounds, so one that has been made can seem unstable, most of all where that element is among its competing phases. In our tests, the formation energies of CoSb, Co₂P, Zr₂Co, HfCo₂, FeGe, FeSi and Cr₃Si lay about 0.1 to 0.2 eV per atom above measured ones, but those of Pt's alloys with Cr or Fe (CrPt₃, FePt, FePt₃ and Fe₃Pt) lay about as far below.", "r²SCAN can give a metal moments that are too large, or that the real one lacks, and can choose the wrong order."], "structure": {"cell": {"a": 4.56, "c": 12.836}, "sites": [["Nb", "4e", 0, 0, 0.2488], ["Nb", "8g", 0, 0.5, 0.1206], ["Fe", "2a", 0, 0, 0], ["Ru", "2b", 0, 0, 0.5]], "relaxed_in": "r²SCAN", "before_relaxation": {"source": "a calculated one from the Alexandria database", "space_group": "I4/mmm", "cell": {"a": 4.571, "c": 12.933}, "sites": [["Nb", "4e", 0, 0, 0.2493], ["Nb", "8g", 0, 0.5, 0.1204], ["Fe", "2a", 0, 0, 0], ["Ru", "2b", 0, 0, 0.5]]}}, "values": {"formation_energy_eV_per_atom": -0.086, "energy_above_hull_meV_per_atom": 56, "cohesive_energy_eV_per_atom": 6.28, "band_gap_eV": 0.0, "states_at_fermi_level_per_eV_per_atom": 0.64, "unenhanced_sommerfeld_coefficient_mJ_per_K2_per_mol_of_atoms": 1.5, "density_g_per_cm3": 8.89, "volume_Å3_per_atom": 16.69, "magnetic_order": "antiferromagnetic", "kind_of_order_is_decided_in_this_method": true, "net_moment_μB_per_formula_unit": 0.0, "dimensions_of_bonding": 3, "is_polar": false, "nearest_neighbours_Å": {"Nb–Fe": 2.76, "Nb–Ru": 2.76, "Nb–Nb": 2.81}, "neighbours": {"Nb1": "12 Nb (4 at 2.81, 4 at 2.83 and 4 at 3.22 Å), 1 Fe at 3.19 Å and 1 Ru at 3.22 Å", "Nb2": "2 Fe at 2.76 Å, 2 Ru at 2.76 Å and 10 Nb at 2.81 to 3.32 Å", "Fe": "10 Nb (8 at 2.76 and 2 at 3.19 Å) and 4 Ru at 3.22 Å", "Ru": "10 Nb (8 at 2.76 and 2 at 3.22 Å) and 4 Fe at 3.22 Å"}, "lowest_mixture_of_other_formulas": [{"formula": "Nb7Ru", "space_group": "I4/mmm", "share_of_atoms": 0.536, "formation_energy_eV_per_atom": -0.143, "structure_is_from": "Alexandria"}, {"formula": "Nb6Fe7", "space_group": "R-3m", "share_of_atoms": 0.232, "formation_energy_eV_per_atom": -0.033, "structure_is_from": "the Materials Project"}, {"formula": "Nb3Ru", "space_group": "P4/mmm", "share_of_atoms": 0.232, "formation_energy_eV_per_atom": -0.247, "structure_is_from": "OQMD"}], "energy_above_that_mixture_meV_per_atom": 56}, "run_times": {"relaxation_and_ground_state": ["The learned potential PET-OMat, first guess at the structure, which DFT may not use (8 atoms): 10 s on 4 vCPUs (AMD EPYC).", "r²SCAN single point, 7 runs: from 9 s (8 atoms, 75 k-points, spin-polarised) to 37 s (8 atoms, 800 k-points, spin-polarised) on 4 vCPUs, summing to 2.4 min.", "r²SCAN single point, 6 runs (16 atoms, spin-polarised): from 11 s (196 k-points, light settings) to 24 s (288 k-points, light settings) on 16 vCPUs (AMD EPYC), summing to 95 s.", "r²SCAN relaxation, 3 runs (spin-polarised): from 19 s (16 atoms, 128 k-points, 5 steps) to 23 s (16 atoms, 324 k-points, 4 steps) on 16 vCPUs, summing to 62 s.", "r²SCAN single point, 2 runs (8 atoms, spin-polarised, light settings): 29 s (256 k-points) and 30 s (288 k-points) on 4 vCPUs (AMD EPYC).", "r²SCAN single point with band energies (16 atoms, 324 k-points, bands at 103 k-points, spin-polarised): 27 s on 16 vCPUs (AMD EPYC).", "Together these used 63 vCPU-minutes."]}}